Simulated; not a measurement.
{"formula": "In2Se3", "space_group": "Cc", "property": "band gap", "method": {"name": "HSE06, without phonons or spin–orbit coupling, but for the values that name the coupling", "program": "dft", "known_error": "In our tests on 150 semiconductors to which it gave 1 to 4 eV, HSE06 missed the measured gap by 0.3 eV on average, and was up to about 1 eV too narrow in ionic ones."}, "values": {"band_gap_eV": 1.48, "gap_type": "direct", "valence_top_at": "Γ", "conduction_bottom_at": "Γ", "least_direct_gap_eV": 1.48, "band_gap_with_spin_orbit_eV": 1.44}, "measured": ["Measured on In2Se3 (phase not stated): band gap 1.3 eV (indirect, bulk).", "Measured on In2Se3 (α): band gap 1.35 eV.", "Measured on In2Se3 (alpha (3R), rhombohedral layered, R3m): band gap 1.25 eV (300 K, scanning tunnelling spectroscopy).", "Measured on In2Se3 (phase not stated): smallest direct gap 1.42 eV (direct)."], "structure": {"cell": {"a": 7.093, "b": 12.275, "c": 7.077, "beta": 109.23}, "sites": [["In", "4a", 0, 0.0847, 0], ["In", "4a", 0.0281, 0.2558, 0.5036], ["Se", "4a", 0.1249, 0.4243, 0.3517], ["Se", "4a", 0.138, 0.2669, 0.8956], ["Se", "4a", 0.1781, 0.0801, 0.3912]], "relaxed_in": "r²SCAN+rVV10", "starting_structure": "a calculated one from the Alexandria database"}, "ground_state": {"method": "r²SCAN+rVV10", "program": "dft", "energy_above_hull_meV_per_atom": 9, "band_gap_eV": 1.01, "magnetic_order": "none"}, "notes_on_the_results": {"notes": ["The gap with spin–orbit coupling is HSE06's, less the 0.04 eV that the coupling takes from the gap in r²SCAN on this structure.", "The remaining notes are on the crystal's structure and ground state.", "The crystal lies 9 meV per atom above another structure of this formula, one built by analogy with a form of In₂S₃, in space group I4_1/amd."]}, "run_times": {"this_property": ["HSE06 single point (10 atoms, 4×4×4 k-mesh): 27 s on 16 vCPUs (AMD EPYC).", "r²SCAN single point, 2 runs (10 atoms): 14 s (36 k-points) and 36 s (135 k-points) on 4 vCPUs (AMD EPYC).", "r²SCAN single point with band energies, 2 runs (10 atoms, 36 k-points): 15 s (bands at 5 k-points) and 38 s (bands at 64 k-points) on 4 vCPUs (AMD EPYC).", "r²SCAN+SOC single point with band energies (10 atoms, 36 k-points, with a search for the band edges over many further k-points): 50 s on 16 vCPUs (AMD EPYC).", "Together these used 27 vCPU-minutes.", "Of these, the runs added for a study of the band edges with spin–orbit coupling (methods run: r²SCAN, r²SCAN+SOC) used 20 vCPU-minutes.", "A calculation may also rest on runs that weren't added for it."]}}